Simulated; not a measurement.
{"formula": "Sr3Ir2H12", "space_group": "P-3m1", "property": "electric field gradients and quadrupole couplings", "method": {"name": "r²SCAN", "program": "dft", "known_error": "These runs use's own PAW data, which differ from the ground state's."}, "notes": ["The gradients are for atoms at rest. Vzz is the tensor's principal value of largest size. A coupling is the size of eQVzz/h, for the isotope's tabulated quadrupole moment Q (Stone, IAEA, INDC(NDS)-0833, 2021). A site's number counts its element's sites in the structure's order.", "Spin–orbit coupling is left out, which can move the gradients at and beside Ir. In our tests it moved some heavy elements' by next to nothing, and Bi's in Bi₂Se₃ by over half.", "Our tests had no ²H.", "The remaining notes are on the crystal's structure and ground state.", "The gap in r²SCAN is typically 20 to 30% too narrow, by our tests.", "With spin–orbit coupling a gap in r²SCAN is usually too narrow, so it needn't be nearer the real one than the gap without."], "structure": {"cell": {"a": 5.191, "c": 8.509}, "sites": [["Sr", "1a", 0, 0, 0], ["Sr", "2d", "1/3", "2/3", 0.3609], ["Ir", "2d", "1/3", "2/3", 0.7528], ["H", "6i", 0.1798, 0.8202, 0.641], ["H", "6i", 0.4809, 0.5191, 0.87]], "relaxed_in": "r²SCAN", "starting_structure": "a guess, made by putting other elements into another crystal's structure, and relaxing or resizing it with learned potentials"}, "values": {"sites": {"Sr1": {"Vzz_1e21_V_per_m2": 2.1, "asymmetry": 0.0, "isotope": "87Sr", "quadrupole_coupling_size_MHz": 15.5, "highest_NQR_line_MHz": 2.59}, "Sr2": {"Vzz_1e21_V_per_m2": 2.67, "asymmetry": 0.0, "isotope": "87Sr", "quadrupole_coupling_size_MHz": 19.7, "highest_NQR_line_MHz": 3.28}, "Ir": {"Vzz_1e21_V_per_m2": 0.058, "asymmetry": 0.0, "Vzz_axis": "along c", "isotope": "191Ir", "quadrupole_coupling_size_MHz": 1.14, "highest_NQR_line_MHz": 0.569}, "H1": {"Vzz_1e21_V_per_m2": 1.1, "asymmetry": 0.2, "isotope": "2H", "quadrupole_coupling_size_MHz": 0.076, "highest_NQR_line_MHz": 0.061}, "H2": {"Vzz_1e21_V_per_m2": 1.2, "asymmetry": 0.01, "isotope": "2H", "quadrupole_coupling_size_MHz": 0.083, "highest_NQR_line_MHz": 0.062}}}, "ground_state": {"method": "r²SCAN", "program": "dft", "energy_above_hull_meV_per_atom": 0, "magnetic_order": "none"}, "notes_on_the_results": {"notes": ["By Löwdin's projections in the DFT code, Ir's d orbitals hold 7.99 electrons, and dxy + dx²−y² − (dxz + dyz)/2 − dz² is 0.00, with z along the axis of Vzz. These counts move charge from anions to cations, so they compare only between sites with like neighbours, and to about 0.03 electron. A positive imbalance makes Vzz more positive, but uneven p orbitals, which aren't counted, often outweigh it.", "The gradient at Ir is less sure than the known error says."]}, "run_times": {"this_property": ["r²SCAN single point with electric field gradients (17 atoms, 243 k-points): 13 s on 4 vCPUs (Intel Xeon).", "r²SCAN single point (17 atoms, 243 k-points): 10 s on 4 vCPUs (AMD EPYC).", "Together these used 92 vCPU-seconds."]}}